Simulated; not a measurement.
{"formula": "CrVMoO6", "space_group": "P4_2nm", "property": "band gap and magnetic moments under pressure", "method": {"name": "r²SCAN+U (U = 1 eV on Cr, 1 eV on V and 2.7 eV on Mo), from cells of slightly less and more volume with the shape and atoms relaxed, at 0 K", "program": "dft", "known_error": "In our tests of r²SCAN on nine mostly stiff crystals without moments, the gap's dE/d ln V was on average 1.0 eV from the measured one and its dE/dP 7 meV per GPa, though a soft crystal's error per GPa can be many times that, and those tests say nothing of a magnet's slopes."}, "notes": ["The remaining notes are on the crystal's structure and ground state.", "The gap in r²SCAN+U may be too narrow, but a U on Mo or W can also open a gap in a crystal that is really a metal.", "r²SCAN+U can choose the wrong magnetic order, or give one to a crystal that really has none."], "caution": "The crystal's structure or ground state is in some doubt; see the notes after the results.", "values": {"gap_slope_with_pressure_meV_per_GPa": -6.8, "gap_slope_with_log_volume_eV": 1.68, "least_direct_gap_slope_with_log_volume_eV": 2.11, "log_moment_slope_with_log_volume": 0.41, "hydrostatic_bulk_modulus_GPa": 246}, "structure": {"cell": {"a": 4.512, "c": 9.121}, "sites": [["Cr", "2a", 0, 0, 0], ["V", "2a", 0, 0, 0.3356], ["Mo", "2a", 0, 0, 0.665], ["O", "4c", 0.1946, 0.1946, 0.498], ["O", "4c", 0.1992, 0.1992, 0.1681], ["O", "4c", 0.2032, 0.2032, 0.8344]], "relaxed_in": "r²SCAN+U (U = 1 eV on Cr, 1 eV on V and 2.7 eV on Mo)", "starting_structure": "a calculated one from the Alexandria database"}, "ground_state": {"method": "r²SCAN+U", "program": "dft", "energy_above_hull_meV_per_atom": 0, "band_gap_eV": 0.58, "magnetic_order": "ferromagnetic"}, "notes_on_the_results": {"notes": ["With 2% less and more volume (steps of 0.02 in ln V), and the shape and atoms relaxed, in the same magnetic order, the pressure changes by +5.15 and −4.71 GPa, which is a bulk modulus of 246 GPa. Each 1% of volume changes a by 0.37% and c by 0.26%.", "The r²SCAN+U gap changes by −35 meV when squeezed and by +32 meV when stretched, so dE/d ln V is 1.68 eV and dE/dP is −6.8 meV per GPa.", "The least direct gap changes by −43 meV when squeezed and by +41 meV when stretched, so its dE/d ln V is 2.11 eV and its dE/dP is −8.6 meV per GPa.", "The integral of the spin density's size, which is 0.62 μB per atom, changes by −0.80% when squeezed and by +0.86% when stretched, so d ln m/d ln V is 0.41. The net moment doesn't change.", "The remaining notes are on the crystal's structure and ground state.", "The gap depends on the magnetic order: on the k-points of the final runs in r²SCAN+U, an order with opposed spins at +17.4 meV per Cr or V or Mo atom has a gap about 0.3 eV wider than the given order's."]}, "run_times": {"this_property": ["r²SCAN+U relaxation in a fixed cell, 5 runs (18 atoms, 192 k-points, spin-polarised): from 18 s (2 steps) to 39 s (5 steps) on 16 vCPUs (AMD EPYC), summing to 2.4 min.", "r²SCAN+U single point with band energies, 3 runs (18 atoms, 192 k-points, bands at 32 k-points, spin-polarised): 14 to 17 s each on 16 vCPUs (AMD EPYC), summing to 47 s.", "Together these used 51 vCPU-minutes."]}}